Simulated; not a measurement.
{"formula": "Gd2SnI2", "space_group": "P-3m1", "property": "magnetic ordering temperature, exchange couplings and magnons", "method": {"name": "r²SCAN+rVV10 fit to collinear orders' energies, with a classical Monte Carlo", "program": "The DFT code and UppASD 6.0.2", "known_error": "Our tests had too few crystals with such spins to give its error."}, "notes": ["These values belong to the calculated collinear order, which may well not be the real one, and another order would have others.", "The couplings are from the energies of collinear orders, with the relaxed crystal held. 14 runs were made, in cells of up to 20 atoms. The k-meshes have 36 to 144 points.", "The model leaves out anisotropy, which can hold a collinear order against a small gain.", "The Curie–Weiss temperature is much rougher than an ordering temperature, and can have the wrong sign where couplings compete.", "A coupling's neighbours are the number of such pairs that an atom of its first site has, on average.", "With the same couplings, quantum spins S would have mean-field and Curie–Weiss temperatures (S + 1)/S times as large as these classical ones.", "The model leaves out the spins' dipolar energy, which matters where they order at a few kelvin.", "The values leave out spin–orbit coupling.", "The remaining notes are on the crystal's structure and ground state.", "With spin–orbit coupling a gap in r²SCAN+rVV10 is usually too narrow, so it needn't be nearer the real one than the gap without.", "r²SCAN+rVV10 can choose the wrong magnetic order, or give one to a crystal that really has none."], "caution": "Some of these results are doubtful; see the notes after them.", "values": {"neel_temperature_K": null, "mean_field_temperature_K": null, "curie_weiss_temperature_K": -88, "model_keeps_the_order": false, "magnon_bandwidth_meV": null, "mean_spins_with_what_they_induce_μB": {"Gd": 7.0}, "chief_couplings": [{"pair": "Gd–Gd", "distance_Å": 4.27, "neighbours": 3, "spins": "opposed", "J_meV": -2.11}, {"pair": "Gd–Gd", "distance_Å": 4.4, "neighbours": 6, "spins": "parallel", "J_meV": -1.42}, {"pair": "Gd–Gd", "distance_Å": 6.13, "neighbours": 3, "spins": "opposed", "J_meV": -3.59}, {"pair": "Gd–Gd", "distance_Å": 7.62, "neighbours": 6, "spins": "parallel", "J_meV": 0.41}, {"pair": "Gd–Gd", "distance_Å": 7.73, "neighbours": 3, "spins": "opposed", "J_meV": 0.19}]}, "structure": {"cell": {"a": 4.399, "c": 10.733}, "sites": [["Gd", "2d", "1/3", "2/3", 0.1601], ["Sn", "1a", 0, 0, 0], ["I", "2d", "1/3", "2/3", 0.6597]], "relaxed_in": "r²SCAN+rVV10", "starting_structure": "a calculated one, made by putting other elements into a structure from the Materials Project or the Crystallography Open Database and relaxing it with the learned potential PET-OMat"}, "ground_state": {"method": "r²SCAN+rVV10", "program": "dft", "energy_above_hull_meV_per_atom": 0, "magnetic_order": "antiferromagnetic"}, "notes_on_the_results": {"notes": ["They are fitted to E = −Σ J e·e over pairs of unit vectors, so a positive J favours parallel spins. There are 6 couplings, out to 7.7 Å, which take in those of longer bonds. Of the couplings, 1 is too small to tell from none, and taken as none. The fit misses the energies by 0.11 meV per spin, where those energies span 18 meV per spin. One of the orders lies 0.51 meV per spin below the calculated order.", "All of one atom's couplings add up to: Gd +10.5 meV. In such a sum each counts as positive where it favours this order. In the model, parallel spins lie 17 meV per spin above this order, with the structure held.", "Cooled in UppASD, the model ends in another collinear order, 0.57 meV per spin below this order. That gain is 9.8% of the cooled state's energy. In that state the Gd–Gd pairs at 7.73 Å that are opposed in this order have a mean cosine of +1.00.", "In a classical Monte Carlo (UppASD) the cooled state orders at 24 K, against 45 K in mean field. Since that state isn't the collinear order that was calculated, neither of its temperatures is given as a value.", "The remaining notes are on the crystal's structure and ground state.", "In r²SCAN+rVV10, a gap as narrow as this crystal's is often half the real one, or less."]}, "run_times": {"this_property": ["r²SCAN+rVV10 single point, 5 runs (spin-polarised): from 18 s (5 atoms, 144 k-points) to 34 s (10 atoms, 98 k-points) on 4 vCPUs (Intel Xeon), summing to 2.4 min.", "r²SCAN+rVV10 single point, 9 runs (spin-polarised): from 9 s (10 atoms, 60 k-points) to 29 s (20 atoms, 36 k-points) on 16 vCPUs (Intel Xeon), summing to 2.6 min.", "UppASD, classical Heisenberg Monte Carlo temperature scan with the model's ground state (2 spins and 21 couplings per cell, supercells of some thousands of spins): 25 s on 16 vCPUs (Intel Xeon).", "Together these used 57 vCPU-minutes."]}}